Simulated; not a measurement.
{"formula": "YIn2Ga", "space_group": "P4/mmm", "property": "plasma frequency and Fermi velocity", "method": {"name": "r²SCAN", "program": "The DFT code and BoltzTraP2 26.3.1", "known_error": "In our tests on 28 metals, its plasma frequencies missed the measured ones by 13% in the median and were mostly too high, most of all in the magnets Fe and FeSn, at 1.7 and 2.6 times the measured."}, "notes": ["BoltzTraP2 interpolated the bands from 1320 irreducible k-points. The sums over the Fermi surface are at 300 K, without spin–orbit coupling. The plasma frequency is Drude's, unscreened. All electrons are taken to have one mean free path λ, which isn't calculated. Correlations that make electrons heavier are left out."], "structure": {"cell": {"a": 4.429, "c": 4.652}, "sites": [["Y", "1a", 0, 0, 0], ["In", "2e", 0, 0.5, 0.5], ["Ga", "1c", 0.5, 0.5, 0]], "relaxed_in": "r²SCAN", "starting_structure": "a calculated one from the Alexandria database"}, "values": {"plasma_frequency_eV": 6.33, "rms_fermi_velocity_1e5_m_per_s": 9.04, "resistivity_times_mean_free_path_1e-16_ohm_m2": 11.9, "lowest_plasma_frequency_eV": 5.65, "highest_plasma_frequency_eV": 6.64, "resistivity_times_mean_free_path_along_best_axis_1e-16_ohm_m2": 11.0, "resistivity_times_mean_free_path_along_worst_axis_1e-16_ohm_m2": 14.3}, "ground_state": {"method": "r²SCAN", "program": "dft", "energy_above_hull_meV_per_atom": 47, "magnetic_order": "none"}, "notes_on_the_results": {"notes": ["The plasma frequency is 6.64 eV in the ab plane and 5.65 along c, with a root mean square of 6.33. On their own k-mesh, these sums have 0.43 states per eV and atom at the Fermi level.", "The resistivity times λ is 11.0 × 10⁻¹⁶ Ω m² in the ab plane and 14.3 along c, with a harmonic mean of 11.9."]}, "run_times": {"this_property": ["r²SCAN single point with band energies, 6 runs (4 atoms, 490 k-points): from 8 s (bands at 90 k-points) to 16 s (bands at 531 k-points) on 4 vCPUs (AMD EPYC), summing to 74 s.", "r²SCAN single point with band energies (4 atoms, 490 k-points, bands at 1,320 k-points): 8 s on 16 vCPUs (AMD EPYC).", "BoltzTraP2, band interpolation and Boltzmann transport, 4 runs (4 atoms, 3 bands): from 9 s (90 irreducible k-points) to 16 s (1,320 irreducible k-points) on 4 vCPUs (Intel Xeon), summing to 46 s.", "Together these used 10 vCPU-minutes."]}}